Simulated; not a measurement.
{"formula": "SrSiO3", "space_group": "P2_1/c", "property": "point defect", "of": {"defect": "La on Sr's site", "site": ["Sr", "4e", 0.2565, 0.5907, 0.3404]}, "method": {"name": "r²SCAN supercell at one k-point, searched from several starting structures in PBEsol, corrected for its size, and set against HSE06's band edges", "program": "VASP 6.6.1, with our DFT code for the band edges and the permittivity, and pydefect 0.10.1 for the correction"}, "notes": ["This La has its usual valence at a charge of +1, so at −3 the last electrons may be trapped on the host's atoms beside it. Only the nearest neighbours are listed, so longer bonds may be left out. HSE06 often makes so wide a gap too narrow, by a few tenths of an eV or, in the widest, by over 2 eV, so levels may lie further from one edge or both than is given, and one just inside the true gap may be missed. The edges' error also passes into the formation energies of charged states, and of those with a shallow or localised carrier.", "The remaining notes are on the crystal's structure and ground state.", "The measured crystal that matches it was made under high pressure, and may be only metastable at normal pressure.", "A real form can lie above another if it is made at high pressure or temperature. DFT can also misrank two forms, as r²SCAN puts rutile above anatase, and hcp Co above bcc.", "The gap in r²SCAN is typically 20 to 30% too narrow, by our tests."], "caution": "Some of these results are doubtful; see the notes after them.", "values": {"host_band_gap_eV": 6.51, "stable_charges": [1, 0], "further_charges_may_be_stable": true, "transition_levels": [{"charges": "+1/0", "above_valence_band_eV": null, "below_conduction_band_eV": null}], "formation_energy_with_fermi_level_at_valence_band_top_eV": {"+1": -3.9, "0": null}, "formation_energy_with_fermi_level_in_mid_gap_eV": -0.64, "growth_for_these_energies": {"favours_the_defect": "most", "chemical_potentials_from_elements_at_0_K_eV": {"La": -3.31, "Sr": -2.6}, "in_equilibrium_with": ["elemental Si", "solid La₂Si₂O₇ from the Materials Project", "solid SrLa₄Si₃O₁₃ from the Materials Project"]}, "unpaired_electrons": {"+1": 0, "0": 1}}, "structure": {"cell": {"a": 7.476, "b": 6.079, "c": 13.487, "beta": 117}, "sites": [["Sr", "4e", 0.2151, 0.0994, 0.1256], ["Sr", "4e", 0.2565, 0.5907, 0.3404], ["Si", "4e", 0.1586, 0.0881, 0.4081], ["Si", "4e", 0.4505, 0.6498, 0.1183], ["O", "4e", 0.0122, 0.6163, 0.8529], ["O", "4e", 0.0564, 0.176, 0.8997], ["O", "4e", 0.3072, 0.0898, 0.3441], ["O", "4e", 0.318, 0.0596, 0.5422], ["O", "4e", 0.3979, 0.629, 0.5471], ["O", "4e", 0.4333, 0.6737, 0.2312]], "relaxed_in": "r²SCAN", "starting_structure": "a measured one from the Crystallography Open Database"}, "ground_state": {"method": "r²SCAN", "program": "our DFT code", "energy_above_hull_meV_per_atom": 26, "magnetic_order": "none"}, "notes_on_the_results": {"notes": ["Charges from +1 to −3 were calculated, in a supercell of 80 atoms whose images lie 9.6 Å apart. There, at one mean-value k-point, away from Γ, VASP relaxed 21 defect structures with PBEsol, and then, with r²SCAN, the best at each charge that the defect held. A relaxation stops, often at its first step in the second functional, once it is predicted to gain under 4 meV more in the first or 8 meV in the second, and that gain is counted. One that runs out of steps may have up to 50 meV left. The size correction (after Kumagai and Oba) uses a static permittivity of 7.5 to 10.2 by axis. Of two sites it is on the one that is lowest at a charge of +1, by 0.01 eV in PBEsol. Its other charges were started only there, and on another site its levels may differ.", "Aligned by the mean electrostatic potential, HSE06's valence-band top lies 0.81 eV below r²SCAN's, and its conduction-band bottom 0.22 eV above r²SCAN's, whose gap is 5.48 eV with the supercell's settings. Unless it is said below, a deep level stays put while those edges move, so its depth changes by that edge's shift.", "The charges' crossing (+1/−3) lies 5.73 eV above the valence-band top.", "At a charge of +1, it has 6 O at 2.36 to 2.64 Å, where Sr had 6 O at 2.44 to 2.77 Å. At a charge of −3, it has 6 O at 2.35 to 2.70 Å, where Sr had 6 O at 2.44 to 2.77 Å (of which 1 O is now 3.09 Å away), and lies 0.4 Å off the site, and one O atom has moved 1.3 Å off its site. At a charge of 0 the defect has the localised electron. 100% of its orbital is on one La. The La's 9 bonds to O, of 2.36 to 3.26 Å, change by between −0.04 and +0.21 Å.", "The following capture's numbers are only for information, and aren't settled, since the energy of one of its two charges isn't. At a charge of 0 the defect can capture a hole from the valence-band top, which frees 4.68 eV. The atoms then move, by 2.7 amu^½ Å in mass-weighted distance, and give 1.22 eV to phonons, so the emission peaks at 3.46 eV. Of that relaxation, 0.44 eV is the correction for the cell's size, mostly for the ions' polarisation beyond it. The motion and its forces are only those within the cell. By the forces that set off that motion, the phonons' mean energy is 62 meV, and so the Huang–Rhys factor is 20. That makes the band 0.65 eV wide at half its height in the cold, and 0.71 eV at 300 K. The two states' parabolas cross 2.5 eV up, which is the classical barrier to capture without light. Any error in HSE06's gap passes into these energies.", "At a charge of −3 at least one starting structure didn't settle, or rearranged the whole cell, and is left out. Where La has a partly filled d or f shell, its levels are less sure, since r²SCAN misplaces such a shell.", "At a charge of 0 the electron settles on La, whose empty 4f levels r²SCAN puts too low, so that charge's energy and levels aren't settled. Whether a charge more negative than 0 is stable isn't known, since that turns on an energy that this method can't give.", "These numbers aren't settled, and are only for information. With the Fermi level at the valence-band top, the formation energy came out at 0.78 eV at a charge of 0, 8.15 eV at −1, 14.11 eV at −2 and 19.03 eV at −3. A localised carrier's energy is from an orbital of the distorted cell without it, and moves with its band edge from r²SCAN to HSE06. Counted from the valence-band top, the runs put the level (+1/0) at 4.68 eV and the level (0/−3) at 6.08 eV.", "O₂ is taken as no richer than at 1000 K and 1 bar, and all else is at 0 K. With the Fermi level less than 3.90 eV above the valence-band top its energy is below zero, so it would form until it had pushed the Fermi level back.", "The remaining notes are on the crystal's structure and ground state.", "The crystal lies 26 meV per atom above another structure of this formula, a measured one (COD 2006166) in space group C2/c."], "on_the_method": {"known_error": "Twenty donors' levels were 0.15 eV from measured ones on average, but the seven deeper than 0.1 eV were 0.4 off and the worst 1.4; formation energies were 0.5 eV off for Schottky and Frenkel pairs, nearly all in halides, and a like calculation of neutral oxygen vacancies was 0.8 eV off."}}, "run_times": {"this_property": ["Our DFT code, r²SCAN single point (40 atoms, 18 k-points): 12 s on 4 vCPUs (AMD EPYC 9R45).", "Our DFT code, HSE06 single point with band energies (40 atoms, 12 k-points, bands at 1 k-point): 93 s on 16 vCPUs (Intel Xeon).", "Our DFT code, r²SCAN single point with band energies (40 atoms, 36 k-points, bands at 4 k-points): 27 s on 4 vCPUs (Intel Xeon 6975P-C).", "Our DFT code, r²SCAN DFPT Γ-point phonons, permittivity and Born charges with their ground state (40 atoms, 18 k-points, further k-points of its own for the field's response): 2.2 min on 16 vCPUs (AMD EPYC).", "pydefect, finite-size charge corrections, 31 runs: 2 to 3 s each on 4 vCPUs, summing to 71 s.", "Its runs, timed or not, include those on the perfect crystal, and any on an element, but not those behind its hull of competing phases."]}}